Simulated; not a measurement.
{"formula": "NaUSn2S6", "space_group": "R3", "property": "band gap", "method": {"name": "HSE06, without phonons or spin–orbit coupling", "program": "dft", "known_error": "We have no test on such magnets, and in our tests on four magnetic dioxides of actinides HSE06 missed the measured gap by 0.3 eV on average."}, "notes": ["The least direct gap is taken within one spin.", "HSE06's band edges were sought on its k-mesh, at points where the ground state's bands lie at or near their edges, and where its own levels pointed to a narrower gap. So a place that symmetry doesn't fix is usually taken from those bands, and is only rough.", "Spin–orbit coupling, which is left out, splits a partly filled f shell, and may change this gap markedly.", "Coordinates of k are in the reciprocal axes of the conventional cell.", "The remaining notes are on the crystal's structure and ground state.", "A partly filled 5f shell has several states in r²SCAN, and a calculation can end in one that is up to 0.1 eV per atom above the lowest, with another gap and another ranking of the magnetic orders.", "The ground state's moments on uranium are the spins alone, without the orbital moments that spin–orbit coupling brings. The real moments on uranium, and their order, may be quite different, or they may vanish.", "r²SCAN puts the filled 5f levels of uranium too high and the empty ones too low, so the real gap may be much wider than r²SCAN's.", "r²SCAN+rVV10 can choose the wrong magnetic order, or give one to a crystal that really has none."], "caution": "The crystal's structure or ground state is in some doubt; see the notes after the results.", "values": {"band_gap_eV": 0.92, "gap_type": "between opposite spins", "valence_top_at": "near k = (0.33, −0.32, 1.27)", "conduction_bottom_at": "zone-boundary point k = (0, 0, 1.5)", "least_direct_gap_eV": 1.13, "least_direct_gap_at": "zone-boundary point k = (0, 0, 1.5)", "band_gap_with_spin_orbit_eV": null}, "structure": {"cell": {"a": 6.668, "c": 19.377}, "sites": [["Na", "3a", 0, 0, 0], ["U", "3a", 0, 0, 0.4832], ["Sn", "3a", 0, 0, 0.2853], ["Sn", "3a", 0, 0, 0.8043], ["S", "9b", 0.0039, 0.6353, 0.0682], ["S", "9b", 0.0388, 0.3498, 0.5579]], "relaxed_in": "r²SCAN+rVV10", "starting_structure": "a calculated one from the Alexandria database"}, "ground_state": {"method": "r²SCAN+rVV10", "program": "dft", "energy_above_hull_meV_per_atom": 121, "band_gap_eV": 0.57, "band_gap_with_spin_orbit_eV": 0.55, "magnetic_order": "ferromagnetic", "kind_of_order_is_decided_in_this_method": false}, "notes_on_the_results": {"notes": ["The valence top is in the minority spin, and the conduction bottom in the other.", "HSE06 with spin–orbit coupling isn't set up here for magnets. The change that the coupling makes in r²SCAN+rVV10 would leave a gap of 0.90 eV, but what it does to this partly filled shell there needn't hold in HSE06.", "The remaining notes are on the crystal's structure and ground state.", "The magnetic order is undecided, since the lowest states are too close to rank with confidence.", "The gap depends on the order: in r²SCAN+rVV10 and on the same k-points, another state, with opposed spins and no net moment, has a gap that is 0.08 eV wider."]}, "run_times": {"this_property": ["HSE06 single point with band energies, 2 runs (10 atoms, 3×3×3 k-mesh, bands at 4 k-points, spin-polarised): 2.3 to 3.1 min each on 16 vCPUs.", "PBEsol+U single point, 2 runs (10 atoms, 16 k-points, spin-polarised): 9 to 80 s each on 4 vCPUs (Intel Xeon).", "PBEsol+U search for the lowest filling of the orbitals (10 atoms, 16 k-points, spin-polarised, light settings): 84 s on 4 vCPUs (Intel Xeon).", "Together these used 98 vCPU-minutes."]}}